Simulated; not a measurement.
{"formula": "GaAlSb2", "space_group": "R3m", "property": "point defect", "of": {"defect": "O on Sb's site", "site": ["Sb", "3a", 0, 0, 0.1246]}, "method": {"name": "r²SCAN+rVV10 supercell at one k-point, searched from several starting structures in PBEsol, corrected for its size, and set against HSE06's band edges", "program": "VASP 6.6.1, with our DFT code for the band edges and the permittivity, and pydefect 0.10.1 for the correction", "known_error": "Twenty donors' levels were 0.15 eV from measured ones on average, but the seven deeper than 0.1 eV were 0.4 off and the worst 1.4; formation energies were 0.5 eV off for Schottky and Frenkel pairs, nearly all in halides, and a like calculation of neutral oxygen vacancies was 0.8 eV off."}, "notes": ["Charges from +1 to −3 were calculated, in a supercell of 48 atoms whose images lie 11.5 Å apart. There, at one mean-value k-point, away from Γ, VASP relaxed 20 defect structures with PBEsol, and then, with r²SCAN+rVV10, the best at each charge that the defect held. A relaxation stops, often at its first step in the second functional, once it is predicted to gain under 4 meV more in the first or 8 meV in the second, and that gain is counted. One that runs out of steps may have up to 50 meV left. The size correction (after Kumagai and Oba) uses a static permittivity of 13.6 to 13.8 by axis. Of two sites it is on the one that is lowest at a charge of +1, by 1.30 eV in PBEsol. Its other charges were started only there, and on another site its levels may differ.", "O₂ is taken as no richer than at 1000 K and 1 bar, and all else is at 0 K.", "The remaining notes are on the crystal's structure and ground state.", "Without spin–orbit coupling, a narrow gap in r²SCAN+rVV10 of a compound of Sb, Te, Hg or Tl can be too wide as well as too narrow.", "With spin–orbit coupling a gap in r²SCAN+rVV10 is usually too narrow, so it needn't be nearer the real one than the gap without."], "caution": "Some of these results are doubtful; see the notes after them.", "values": {"host_band_gap_eV": 1.05, "stable_charges": [1, -1], "further_charges_may_be_stable": true, "transition_levels": [{"charges": "+1/-1", "above_valence_band_eV": 0.49, "below_conduction_band_eV": 0.56}], "formation_energy_with_fermi_level_at_valence_band_top_eV": {"+1": 2.8, "0": 3.36, "-1": 3.77, "-2": 5.29, "-3": 6.68}, "formation_energy_with_fermi_level_in_mid_gap_eV": 3.25, "growth_for_these_energies": {"favours_the_defect": "most", "chemical_potentials_from_elements_at_0_K_eV": {"O": -5.57, "Sb": -0.41}, "in_equilibrium_with": ["elemental Ga", "solid GaSb from the Materials Project", "solid Al₂O₃ from the Materials Project"]}, "capture_of_a_carrier": {"charge_before": 0, "captures": "hole", "zero_phonon_line_eV": 0.56, "relaxation_energy_eV": 0.35, "mean_phonon_energy_meV": 14, "huang_rhys_factor": 24.1, "classical_barrier_to_nonradiative_capture_eV": 0.03, "emission_peak_if_radiative_eV": null, "emission_width_at_300_K_eV": null}}, "structure": {"cell": {"a": 4.338, "c": 21.234}, "sites": [["Ga", "3a", 0, 0, 0], ["Al", "3a", 0, 0, 0.4997], ["Sb", "3a", 0, 0, 0.1246], ["Sb", "3a", 0, 0, 0.6253]], "relaxed_in": "r²SCAN+rVV10", "starting_structure": "a calculated one from the Materials Project"}, "ground_state": {"method": "r²SCAN+rVV10", "program": "our DFT code", "energy_above_hull_meV_per_atom": 3, "magnetic_order": "none"}, "notes_on_the_results": {"notes": ["Aligned by the mean electrostatic potential, HSE06's valence-band top lies 0.17 eV below r²SCAN+rVV10's, and its conduction-band bottom 0.19 eV above r²SCAN+rVV10's, whose gap is 0.68 eV with the supercell's settings. These values leave out spin–orbit coupling, which narrows the ground state's gap by 0.21 eV. Unless it is said below, a deep level stays put while those edges move, so its depth changes by that edge's shift.", "The level (+1/−1) takes more than one electron at once, but there the charge 0 lies 0.07 eV higher, so near that a negative U isn't shown.", "At a charge of +1, it has 3 Al at 1.93 Å, where Sb had 1 Ga at 2.65 Å and 3 Al at 2.66 Å (of which 1 Ga is now 3.86 Å away), and lies 0.7 Å off the site. At a charge of −1, it has 3 Al at 1.87 to 1.94 Å, where Sb had 1 Ga at 2.65 Å and 3 Al at 2.66 Å (of which 1 Ga is now 3.12 Å away), and lies 0.9 Å off the site, and one Al atom has moved 1.1 Å towards the defect's site.", "These energies put the crystal 3 meV per atom above its competing phases of other formulas, which is within the functional's error, so it is taken as level with them, which narrows the chemical potentials' range or fixes them.", "At a charge of 0 the defect can capture a hole from the valence-band top, which frees 0.56 eV. The atoms then move, by 6.0 amu^½ Å in mass-weighted distance, and give 0.35 eV to phonons, so the emission peaks at 0.21 eV. By the forces that set off that motion, the phonons' mean energy is 14 meV, and so the Huang–Rhys factor is 24. That makes the band 0.17 eV wide at half its height in the cold, and 0.32 eV at 300 K. The two states' parabolas cross 0.03 eV up, which is the classical barrier to capture without light. Any error in HSE06's gap passes into these energies. This capture is at the level (+1/0), 0.56 eV above the valence-band top and 0.49 eV below the conduction-band bottom. That isn't among the levels above, since the state at a charge of 0 misses being stable by 0.07 eV where it comes nearest. In that state, with one unpaired electron and 41% of the atoms' spin on one Ga, it has 3 Al at 1.92 Å, where Sb had 1 Ga at 2.65 Å and 3 Al at 2.66 Å (of which 1 Ga is now 3.26 Å away), and lies 0.7 Å off the site. Stiff modes rule the phonons' mean energy, so the Huang–Rhys factor is a lower bound. By these energies so much of what the capture frees goes to phonons that it would hardly give light, so its peak and width are only for information. In our tests in GaN, this method's emission peaks were 0.15 to 0.9 eV too low.", "The size correction reaches 1.5 eV, so the energy at a charge of −3 is less sure. Only the nearest neighbours are listed, so longer bonds may be left out."]}, "run_times": {"this_property": ["Our DFT code, r²SCAN single point, 2 runs (4 atoms): 5 s (108 k-points) and 8 s (392 k-points) on 4 vCPUs (AMD EPYC).", "Our DFT code, r²SCAN single point with band energies, 4 runs (4 atoms, 196 k-points): from 6 s (bands at 4 k-points) to 12 s (bands at 98 k-points) on 4 vCPUs, summing to 32 s.", "Our DFT code, HSE06 single point with band energies (4 atoms, 108 k-points, bands at 1 k-point): 20 s on 16 vCPUs (AMD EPYC).", "Our DFT code, r²SCAN DFPT Γ-point phonons, permittivity and Born charges with their ground state (4 atoms, 392 k-points, further k-points of its own for the field's response): 2.6 min on 4 vCPUs (Intel Xeon 6975P-C).", "pydefect, finite-size charge corrections, 23 runs: 2 s each on 4 vCPUs, summing to 46 s.", "Its runs, timed or not, include those on the perfect crystal, and any on an element, but not those behind its hull of competing phases."]}}